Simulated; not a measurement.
{"formula": "SrMo4O12", "space_group": "Im-3m", "property": "relaxed structure and formation energy", "method": {"name": "r²SCAN+U (U = 2.7 eV on Mo)", "program": "dft", "known_error": "On oxides and halides with a U in our tests, it missed measured formation enthalpies by 0.03 eV per atom and volumes by 1% on average. Its competing phases and elements may have used any of our builds. Put on one zero, their energies agreed within 0.13 meV per atom in nine of ten, but about one magnetic run in fifty ended in another state."}, "notes": ["A learned potential took the relaxation's first steps, and DFT finished it. No distortion of lower symmetry was looked for, except any that an order of spins or orbitals brings, so the crystal may be unstable against one.", "The hull is built from a list of measured and predicted phases of these elements, in the same method. Most of those were relaxed by a learned potential and then loosely by DFT, which in a few left the potential's cell as it was.", "The energies of the metals with a U, and of O₂, F₂ and Cl₂, each have a shift that is fitted to measured formation enthalpies.", "The states at the Fermi level are averaged over about 0.1 eV.", "The formation energy is relative to fcc Sr (ferromagnetic in r²SCAN, unlike the real metal; the moments lower that metal by about 8 meV per Sr atom), Mo's fitted energy and O₂'s fitted energy.", "Our list of phases has no other structure of this formula, so none was compared.", "r²SCAN+U can choose the wrong magnetic order, or give one to a crystal that really has none."], "caution": "Some of these results are doubtful; see the notes after them.", "values": {"formation_energy_eV_per_atom": -2.112, "energy_above_hull_meV_per_atom": 91, "band_gap_eV": 0.0, "states_at_fermi_level_per_eV_per_atom": 0.17, "unenhanced_sommerfeld_coefficient_mJ_per_K2_per_mol_of_atoms": 0.4, "density_g_per_cm3": 4.88, "volume_Å3_per_atom": 13.29, "magnetic_order": "ferromagnetic", "kind_of_order_is_decided_in_this_method": false, "net_moment_μB_per_formula_unit": 0.51, "dimensions_of_bonding": 3, "is_polar": false, "nearest_neighbours_Å": {"Mo–O": 1.92, "Sr–O": 2.67}, "neighbours": {"Sr": "12 O at 2.67 Å [SrO₁₂ cuboctahedron]", "Mo": "6 O at 1.92 Å [MoO₆ octahedron]", "O": "2 Mo at 1.92 Å (178° apart) and 1 Sr at 2.67 Å"}, "shortest_distances_of_other_pairs_Å": {"Sr–Mo": 3.32, "Mo–Mo": 3.84}, "lowest_mixture_of_other_formulas": [{"formula": "Mo9O26", "space_group": "P2/c", "share_of_atoms": 0.515, "formation_energy_eV_per_atom": -1.916, "structure_is_from": "the Materials Project"}, {"formula": "SrMoO4", "space_group": "I4_1/a", "share_of_atoms": 0.353, "formation_energy_eV_per_atom": -2.678, "structure_is_from": "the Materials Project"}, {"formula": "MoO2", "space_group": "P4_2/mnm", "share_of_atoms": 0.132, "formation_energy_eV_per_atom": -2.052, "structure_is_from": "the Materials Project"}], "energy_above_that_mixture_meV_per_atom": 91}, "structure": {"cell": {"a": 7.673}, "sites": [["Sr", "2a", 0, 0, 0], ["Mo", "8c", 0.25, 0.25, 0.25], ["O", "24h", 0, 0.2464, 0.2464]], "relaxed_in": "r²SCAN+U (U = 2.7 eV on Mo)", "before_relaxation": {"source": "a calculated one from the Alexandria database", "space_group": "Im-3m", "cell": {"a": 7.794}, "sites": [["Sr", "2a", 0, 0, 0], ["Mo", "8c", 0.25, 0.25, 0.25], ["O", "24h", 0, 0.2461, 0.2461]]}}, "notes_on_the_results": {"notes": ["Its moments are too faint for the states to be ranked, so the kind of order isn't decided.", "Through its 12 O, Sr shares faces with 8 Mo. Through its 6 O, Mo shares faces with 2 Sr, and corners with 6 Mo (Mo–O–Mo 178°).", "Occupations of the d shells' natural orbitals, out of 1 for each spin, with U = 2.7 eV on Mo: Mo, majority 0.45, 0.43 × 2, 0.38 × 2 and minority 0.40, 0.38 × 2, 0.37 × 2.", "The crystal comes out as a metal with its U, which suits insulators: a U favours moments, and an order of charges or orbitals that would open a gap can be missed."]}, "run_times": {"relaxation_and_ground_state": ["The learned potential PET-MAD, first guess at the structure, which DFT may not use (17 atoms): 9 s on 4 vCPUs (AMD EPYC).", "r²SCAN+U single point, 9 runs: from 6 s (17 atoms, 4×4×4 k-mesh, spin-polarised) to 42 s (17 atoms, 5×5×5 k-mesh, spin-polarised, light settings) on 4 vCPUs, summing to 2.7 min.", "r²SCAN+U single point, 2 runs (spin-polarised): 8 s (34 atoms, 54 k-points, light settings) and 53 s (17 atoms, 10×10×10 k-mesh) on 16 vCPUs.", "r²SCAN+U search for the lowest filling of the orbitals (17 atoms, 3×3×3 k-mesh, spin-polarised, light settings): 14 s on 4 vCPUs (AMD EPYC 9R45).", "r²SCAN+U relaxation (17 atoms, 6×6×6 k-mesh, spin-polarised, 4 steps): 19 s on 4 vCPUs (Intel Xeon 6975P-C).", "r²SCAN+U single point (17 atoms, 108 k-points, spin-polarised, light settings): 14 s on 4 vCPUs (Intel Xeon 6975P-C).", "r²SCAN+U single point with band energies (17 atoms, 10×10×10 k-mesh, bands at 50 k-points, spin-polarised): 1.8 min on 4 vCPUs (Intel Xeon Platinum 8488C).", "Together these used 38 vCPU-minutes."]}}